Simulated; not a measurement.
{"formula": "Rb2NaRhF6", "space_group": "Fm-3m", "property": "refractive index and optical absorption", "method": {"name": "r²SCAN by independent particles, moved to HSE06's gap, without excitons, local fields, phonons or spin–orbit coupling", "program": "dft", "known_error": "In our tests on 54 crystals with direct gaps over 1.2 eV, it missed the refractive index measured below the gap by 3% on average, while Abbe numbers were about a quarter too high, and absorption near the edge was often only half the measured."}, "notes": ["If this gap lies between the filled and the empty d levels of Rh, excitations within that shell can absorb light far below it.", "The onsets share the error of HSE06's gap. In our tests on 13 compounds of Ru, Rh or Os without moments, to which it gave under 2.3 eV, HSE06's gap was always wider than the measured one, by 0.35 eV on average.", "The remaining notes are on the crystal's structure and ground state.", "In our tests on compounds of Rh, Ir, Pd, Pt or Au with oxygen or a halogen, the gap in r²SCAN was typically 30 to 50% narrower than HSE06's, which may itself be too wide."], "caution": "Some of these results are doubtful; see the notes after them.", "values": {"refractive_index_at_long_wavelengths": 1.53, "electronic_permittivity": 2.36, "refractive_index_at_589_nm": 1.55, "abbe_number": 67, "onset_of_direct_absorption_at_1_per_μm_eV": 4.85, "onset_above_band_gap_eV": 0.36, "onset_of_direct_absorption_at_10_per_μm_eV": 7.86, "direct_absorption_at_589_nm_per_μm": 0, "efficiency_of_an_ideal_solar_cell_0.5_μm_thick_by_direct_absorption_percent": 0.0}, "structure": {"cell": {"a": 8.467}, "sites": [["Rb", "8c", 0.25, 0.25, 0.25], ["Na", "4a", 0, 0, 0], ["Rh", "4b", 0.5, 0.5, 0.5], ["F", "24e", 0.2653, 0, 0]], "relaxed_in": "r²SCAN", "starting_structure": "a measured one from the Crystallography Open Database"}, "ground_state": {"method": "r²SCAN", "program": "dft", "energy_above_hull_meV_per_atom": 0, "magnetic_order": "none"}, "notes_on_the_results": {"notes": ["Every transition is moved up by 1.89 eV, which makes the least direct gap 4.49 eV, as in HSE06. That is also its band gap.", "The transition across r²SCAN's least direct gap, at X, is forbidden or nearly so: its Kane energy 2|p|²/m is under 0.01 eV. No transition at that point up to 3.0 eV higher has a mean Kane energy of 1 eV.", "Direct absorption that is under 1 per μm, but can still matter in a thick piece, begins at the least direct gap of 4.49 eV.", "Up to 11 eV, the mean ε₂, smoothed, has peaks of 3.3 at 8.2 eV and 6.5 at 9.1 eV.", "Spin–orbit coupling, which is left out, narrows the band gap by 0.10 eV, and may move the onsets by as much."]}, "run_times": {"this_property": ["HSE06 single point (10 atoms, 4×4×4 k-mesh): 8 s on 16 vCPUs (AMD EPYC).", "r²SCAN single point with independent-particle optics, 2 runs (10 atoms, 5×5×5 k-mesh): 6 s (1 k-point for the optics, 22 empty bands) and 40 s (38 empty bands) on 4 vCPUs (AMD EPYC).", "Together these used 5.2 vCPU-minutes."]}}